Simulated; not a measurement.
{"formula": "Nb2WTe6", "space_group": "C2/m", "property": "relaxed structure and formation energy", "method": {"name": "r²SCAN+rVV10", "program": "dft", "known_error": "On layered crystals in our tests, it missed measured formation enthalpies by 0.08 eV per atom and volumes by 1.9% on average. Its competing phases and elements may have used any of our builds. Put on one zero, their energies agreed within 0.13 meV per atom in nine of ten, but about one magnetic run in fifty ended in another state."}, "notes": ["A learned potential took the relaxation's first steps, and DFT finished it. No distortion of lower symmetry was looked for, except any that an order of spins or orbitals brings, so the crystal may be unstable against one.", "The values with spin–orbit coupling rest on a further run, with no atom moved. All the others leave it out.", "The hull is built from a list of measured and predicted phases of these elements, in the same method. Most of those were relaxed by a learned potential and then loosely by DFT, which in a few left the potential's cell as it was.", "In our tests the cohesive energies of 22 transition metals missed by 0.4 eV per atom on average, and a compound carries its elements' errors in proportion.", "The states at the Fermi level are averaged over about 0.1 eV.", "A label such as Te1 counts that element's sites, in the structure's order.", "The formation energy is relative to bcc Nb, bcc W and trigonal Te.", "Our list of phases has no other structure of this formula, so none was compared."], "values": {"formation_energy_eV_per_atom": -0.359, "energy_above_hull_meV_per_atom": 44, "cohesive_energy_eV_per_atom": 4.47, "band_gap_eV": 0.0, "states_at_fermi_level_per_eV_per_atom": 0.3, "unenhanced_sommerfeld_coefficient_mJ_per_K2_per_mol_of_atoms": 0.71, "density_g_per_cm3": 7.8, "volume_Å3_per_atom": 26.86, "magnetic_order": "none", "formation_energy_with_spin_orbit_eV_per_atom": -0.35, "band_gap_with_spin_orbit_eV": 0.0, "states_at_fermi_level_with_spin_orbit_per_eV_per_atom": 0.3, "dimensions_of_bonding": 2, "is_polar": false, "nearest_neighbours_Å": {"Nb–Te": 2.65, "W–Te": 2.8}, "neighbours": {"Nb": "6 Te at 2.65 to 2.94 Å and 2 W at 3.22 Å [NbTe₆ octahedron, uneven bonds, angles 76 to 112°]", "W": "6 Te (4 at 2.80 and 2 at 2.83 Å) and 4 Nb at 3.22 Å [WTe₆ octahedron, angles 75 to 105°]", "Te1": "2 Nb at 2.73 Å and 1 W at 2.83 Å", "Te2": "3 Nb (2 at 2.84 and 1 at 2.94 Å)", "Te3": "1 Nb at 2.65 Å and 2 W at 2.80 Å"}, "shortest_distances_of_other_pairs_Å": {"Nb–Nb": 3.63, "W–W": 3.63}, "lowest_mixture_of_other_formulas": [{"formula": "NbTe2", "space_group": "C2/m", "share_of_atoms": 0.667, "formation_energy_eV_per_atom": -0.547, "structure_is_from": "the Materials Project"}, {"formula": "WTe2", "space_group": "Pmn2_1", "share_of_atoms": 0.333, "formation_energy_eV_per_atom": -0.115, "structure_is_from": "the Materials Project"}], "energy_above_that_mixture_meV_per_atom": 44}, "structure": {"cell": {"a": 17.632, "b": 3.634, "c": 8.142, "beta": 112.05}, "sites": [["Nb", "4i", 0.3574, 0, 0.7258], ["W", "2a", 0, 0, 0], ["Te", "4i", 0.1677, 0, 0.05], ["Te", "4i", 0.1776, 0, 0.5612], ["Te", "4i", 0.4884, 0, 0.2506]], "relaxed_in": "r²SCAN+rVV10", "before_relaxation": {"source": "a guess, made by putting other elements into a known structure and scaling its cell", "space_group": "C2/m", "cell": {"a": 18.198, "b": 3.663, "c": 8.394, "beta": 113.97}, "sites": [["Nb", "4i", 0.3569, 0, 0.7253], ["W", "2a", 0, 0, 0], ["Te", "4i", 0.1659, 0, 0.0546], ["Te", "4i", 0.179, 0, 0.5554], ["Te", "4i", 0.4917, 0, 0.2476]]}}, "notes_on_the_results": {"notes": ["Through its 6 Te, Nb shares edges with 4 Nb and 2 W. Through its 6 Te, W shares edges with 4 Nb and 2 W.", "The strongest bonds, judged by their lengths, form layers, and the shortest contact between those is Te–Te at 3.76 Å.", "No lower state came from starting with parallel or opposed spins."]}, "run_times": {"relaxation_and_ground_state": ["The learned potential PET-MAD, first guess at the structure, which DFT may not use (9 atoms): 12 s on 4 vCPUs (AMD EPYC).", "r²SCAN+rVV10 single point, 3 runs (9 atoms): from 11 s (160 k-points, light settings) to 19 s (40 k-points, spin-polarised) on 4 vCPUs (AMD EPYC), summing to 46 s.", "r²SCAN+rVV10 single point, 7 runs (spin-polarised, light settings): from 8 s (9 atoms, 160 k-points) to 24 s (18 atoms, 80 k-points) on 16 vCPUs (AMD EPYC), summing to 1.8 min.", "r²SCAN+rVV10 relaxation, 2 runs (9 atoms): 22 s (160 k-points, 9 steps) and 26 s (405 k-points, 5 steps) on 16 vCPUs (AMD EPYC).", "r²SCAN+rVV10 single point with band energies (9 atoms, 192 k-points, bands at 239 k-points): 16 s on 16 vCPUs (AMD EPYC).", "r²SCAN+rVV10 single point with density of states (9 atoms, 80 k-points, 640-point k-mesh for the density of states): 14 s on 16 vCPUs (AMD EPYC).", "r²SCAN+rVV10+SOC single point with density of states (9 atoms, 80 k-points, 640-point k-mesh for the density of states): 37 s on 16 vCPUs (AMD EPYC).", "Together these used 64 vCPU-minutes."]}}